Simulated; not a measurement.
{"formula": "Ni5CuAl2", "space_group": "I4/mmm", "property": "electric field gradients and quadrupole couplings", "method": {"name": "r²SCAN", "program": "our DFT code", "known_error": "In our tests on 74 crystals, none a known magnet or with a U, 83 quadrupole couplings lay typically 10% from the measured ones, but small ones can be far off, and in four salts with nearly degenerate d orbitals Fe's Mössbauer splittings were mostly 1.6 to 3 times too large."}, "notes": ["The gradients are for atoms at rest. Vzz is the tensor's principal value of largest size. A coupling is the size of eQVzz/h, for the isotope's tabulated quadrupole moment Q (Stone, IAEA, INDC(NDS)-0833, 2021). A site's number counts its element's sites in the structure's order.", "The gradients are those of the magnetic state, whose order, uneven filling of the orbitals or slight distortion can give a site a gradient or an asymmetry that the structure's symmetry forbids. Where it makes a site's atoms differ, the largest is given. An NQR line leaves out the hyperfine field of that order, which would split it."], "caution": "Some of these results are doubtful; see the notes after them.", "structure": {"cell": {"a": 5.064, "c": 6.911}, "sites": [["Ni", "2a", 0, 0, 0], ["Ni", "8f", 0.25, 0.25, 0.25], ["Cu", "2b", 0, 0, 0.5], ["Al", "4c", 0, 0.5, 0]], "relaxed_in": "r²SCAN", "starting_structure": "a calculated one from the Alexandria database"}, "values": {"sites": {"Ni1": {"Vzz_1e21_V_per_m2": -2.62, "asymmetry": 0.0, "isotope": "61Ni", "quadrupole_coupling_size_MHz": 10.3, "highest_NQR_line_MHz": 5.13}, "Ni2": {"Vzz_1e21_V_per_m2": -3.37, "asymmetry": 0.05, "isotope": "61Ni", "quadrupole_coupling_size_MHz": 13.2, "highest_NQR_line_MHz": 6.6}, "Cu": {"Vzz_1e21_V_per_m2": -3.82, "asymmetry": 0.0, "Vzz_axis": "along c", "isotope": "63Cu", "quadrupole_coupling_size_MHz": 20.3, "highest_NQR_line_MHz": 10.2}, "Al": {"Vzz_1e21_V_per_m2": 0.48, "asymmetry": 0.31, "isotope": "27Al", "quadrupole_coupling_size_MHz": 1.7, "highest_NQR_line_MHz": 0.499}}}, "ground_state": {"method": "r²SCAN", "program": "our DFT code", "energy_above_hull_meV_per_atom": 7, "magnetic_order": "ferromagnetic"}, "notes_on_the_results": {"notes": ["By Löwdin's projections, Cu's d orbitals hold 9.71 electrons, and dxy + dx²−y² − (dxz + dyz)/2 − dz² is −0.02, with z along the axis of Vzz. These counts move charge from anions to cations, so they compare only between sites with like neighbours, and to about 0.03 electron. A positive imbalance makes Vzz more positive, but uneven p orbitals, which aren't counted, often outweigh it.", "The gradient at Ni1 and Ni2 is less sure than the known error says. In our repeats of gradients over 0.3 × 10²¹ V/m² that passed our other checks, our DFT code's and VASP's sizes differed by over a quarter at 17 of 48 sites of Ni and 12 of 44 of Ir, against 4% of all others.", "At Ni1, Ni2 and Al, a coarser mesh of k-points may change the gradient by up to a quarter, or by 0.04 × 10²¹ V/m² where it is small.", "The remaining notes are on the crystal's structure and ground state.", "DFT often gives a metal weak moments that the real one lacks, so this one's may not be real."]}, "run_times": {"this_property": ["Our DFT code, r²SCAN single point with electric field gradients, 2 runs (8 atoms, spin-polarised): 31 s (2,025 k-points) and 70 s (17×17×17 k-mesh) on 16 vCPUs (AMD EPYC).", "Our DFT code, r²SCAN single point (8 atoms, 10×10×10 k-mesh, spin-polarised): 69 s on 4 vCPUs (AMD EPYC).", "Together these used 32 vCPU-minutes."]}}